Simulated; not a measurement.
{"formula": "GeS", "space_group": "Pnma", "property": "the electronic and static permittivities, Born charges and optical vibrations at Γ", "method": {"name": "the dielectric response, starting from the crystal as relaxed in RPBE", "program": "our DFT code", "run_in": "RPBE", "as_run": ["Our DFT code calculated the response to a field and the vibrations at Γ by perturbation theory in RPBE, for the relaxed crystal."], "by_quantity": ["birefringence: RPBE, of the electrons alone, at long wavelengths; in size", "refractive index: RPBE, of the electrons alone, at long wavelengths"], "in_general": "Perturbation theory gives the electronic permittivity and, except in most magnets, the Born charges. Where it can't take the ground state's functional, another stands in. Harmonic vibrations give the ions' part. Against measurements, r²SCAN's electronic permittivity was typically 5% off (HSE06's 2%), at worst 31% high or 66% low, and the top frequency 3%. Across 120 crystals, r²SCAN's static permittivity was typically 4% off below 20, and 21% above. Our DFT code gives the electrons' response and force constants. A repeat uses VASP. Our own scripts take slopes where runs give only forces or Berry phases, impose symmetry and sum rules, find the modes, and apply Gonze and Lee's formulas."}, "notes": ["Our DFT code calculated the response to a field and the vibrations at Γ by perturbation theory in RPBE, for the relaxed crystal."], "caution": "Some of these results are doubtful; see the notes after them.", "structure": {"cell": {"a": 15.118, "b": 3.615, "c": 4.942}, "sites": [["Ge", "4c", 0.1636, 0.25, 0.1757], ["S", "4c", 0.3166, 0.25, 1.0051]], "relaxed_in": "RPBE", "starting_structure": "a measured one from the Crystallography Open Database"}, "values": {"electronic_permittivity": 5.04, "static_permittivity": 7.7, "refractive_index": 2.244, "birefringence": 0.868, "lowest_optical_vibration_at_Γ_in_cm⁻¹": 2, "highest_vibration_at_Γ_without_the_longitudinal_shift_in_cm⁻¹": 341, "highest_vibration_at_Γ_with_the_longitudinal_shift_in_cm⁻¹": 341}, "notes_on_the_results": {"notes": ["Electronic permittivity ε∞, with the ions held: 2.76 along a, 6.39 along b and 5.97 along c, with a mean of 5.04. Well below the gap and above the vibrations, the mean gives a refractive index of 2.244, and the birefringence is 0.868. Light that passes straight through the layers has indices of 2.443 and 2.528, which differ by 0.085.", "Born charges in e, as means over directions: Ge +1.75 (principal values +0.55, +2.25 and +2.46), S −1.75 (principal values −2.48, −2.46 and −0.32).", "Static permittivity, with the ions free and the cell held: 2.96 along a, 10.6 along b and 9.44 along c, with a mean of 7.67. For a field straight across the layers it is 2.96. Of the 2.63 that the ions add to the mean, 1.41 comes from the vibration at 216 cm⁻¹ (kinetic energy 69% S and 31% Ge), 0.72 from that at 276 cm⁻¹ (71% S and 29% Ge) and 0.27 from that at 95 cm⁻¹ (67% Ge and 33% S). The polar vibrations' mean frequency, weighted by what each adds and taken over inverse squares, is 188 cm⁻¹.", "Optical vibrations at Γ, without the longitudinal shift, run from 2 to 341 cm⁻¹, and number 21. The lowest one's kinetic energy is 69% Ge and 31% S, and the highest one's 73% S and 27% Ge. With the field that a long polar wave brings, the highest frequency in any direction is 341 cm⁻¹.", "The lowest frequency is too near zero to tell whether the crystal would distort, since for such a vibration a real one under 20 cm⁻¹ can't be told from an imaginary one."], "on_the_method": {"caveats": ["The lowest frequency is too near zero to tell whether the crystal would distort, since for such a vibration a real one under 20 cm⁻¹ can't be told from an imaginary one.", "Its layers, chains or molecules are all but unbound in this functional, so its volume probably depends on where the relaxation stopped."]}}, "run_times": {"this_calculation": ["Our DFT code, RPBE DFPT Γ-point phonons, permittivity and Born charges with their ground state (8 atoms, 60 k-points, 240-point k-mesh for the field's response in a reduced basis): 2.1 min on 16 vCPUs (Intel Xeon)."]}}